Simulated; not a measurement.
{"formula": "Mg5Pd4Ag", "space_group": "P4/mmm", "property": "electric field gradients and quadrupole couplings", "method": {"name": "r²SCAN", "program": "our DFT code", "known_error": "In our tests on 74 crystals, 83 quadrupole couplings of various elements lay typically 10% from the measured ones, and within 25% four times in five, though small ones can be far off."}, "notes": ["The gradients are for atoms at rest. Vzz is the tensor's principal value of largest size. A coupling is the size of eQVzz/h, for the isotope's tabulated quadrupole moment Q (Stone, IAEA, INDC(NDS)-0833, 2021). A site's number counts its element's sites in the structure's order."], "caution": "Some of these results are doubtful; see the notes after them.", "structure": {"cell": {"a": 3.141, "c": 16.386}, "sites": [["Mg", "1a", 0, 0, 0], ["Mg", "2g", 0, 0, 0.1945], ["Mg", "2g", 0, 0, 0.3888], ["Pd", "2h", 0.5, 0.5, 0.0968], ["Pd", "2h", 0.5, 0.5, 0.2917], ["Ag", "1d", 0.5, 0.5, 0.5]], "relaxed_in": "r²SCAN", "starting_structure": "a calculated one from the Alexandria database"}, "values": {"sites": {"Mg1": {"Vzz_1e21_V_per_m2": -0.01}, "Mg2": {"Vzz_1e21_V_per_m2": -0.12, "asymmetry": 0.0, "Vzz_axis": "along c", "isotope": "25Mg", "quadrupole_coupling_size_MHz": 0.555, "highest_NQR_line_MHz": 0.166}, "Mg3": {"Vzz_1e21_V_per_m2": -0.05, "asymmetry": 0.0, "Vzz_axis": "along c", "isotope": "25Mg", "quadrupole_coupling_size_MHz": 0.246, "highest_NQR_line_MHz": 0.074}, "Pd1": {"Vzz_1e21_V_per_m2": 0.39, "asymmetry": 0.0, "isotope": "105Pd", "quadrupole_coupling_size_MHz": 6.15, "highest_NQR_line_MHz": 1.84}, "Pd2": {"Vzz_1e21_V_per_m2": 1.45, "asymmetry": 0.0, "isotope": "105Pd", "quadrupole_coupling_size_MHz": 23.1, "highest_NQR_line_MHz": 6.93}, "Ag": {"Vzz_1e21_V_per_m2": 1.3, "asymmetry": 0.0}}}, "ground_state": {"method": "r²SCAN", "program": "our DFT code", "energy_above_hull_meV_per_atom": 0, "magnetic_order": "none"}, "notes_on_the_results": {"notes": ["The gradient at Pd1 and Pd2 is what is left of large parts that cancel. In our repeats of gradients over 0.3 × 10²¹ V/m² that passed our other checks, our DFT code's and VASP's sizes differed by over a quarter at 3 of 36 sites of Pd and 12 of 55 of Pt.", "At Pd1, Pd2 and Ag, a coarser mesh of k-points may change the gradient by up to a quarter, or by 0.04 × 10²¹ V/m² where it is small.", "At Mg1 the asymmetry comes out as 0.00, with Vzz along c, and 25Mg's coupling and highest NQR line as 0.061 and 0.018 MHz. Only Vzz is given as a value, and it shows only that the gradient is near zero, since in a metal so small a one may be mostly the k-mesh's noise."]}, "run_times": {"this_property": ["Our DFT code, r²SCAN single point with electric field gradients (10 atoms, 2,646 k-points): 17 s on 16 vCPUs (AMD EPYC).", "Our DFT code, r²SCAN single point with electric field gradients (10 atoms, 1,176 k-points): 24 s on 4 vCPUs (AMD EPYC).", "Together these used 6.1 vCPU-minutes."]}}